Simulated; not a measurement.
{"formula": "Sc5Mg2Fe2", "space_group": "Cmce", "property": "Bader charges", "method": {"name": "r²SCAN, with Bader's analysis of the density", "program": "our DFT code", "known_error": "In our tests on over 100 crystals, our DFT code's and VASP's mean charges of an element differed by 0.01 e in the median, and by about 0.3 e at most, in perchlorates, where our DFT code's match a calculation with all the electrons."}, "notes": ["A Bader charge is not an oxidation state: in a salt it's usually smaller, and in an alloy it also counts how the atoms share the space.", "Our own script averages the atoms' charges, and gives any maximum of the density on a bond between two like atoms of a non-metal or metalloid to those atoms.", "Electrons between the atoms, as in an electride, count as an atom's unless the density has a maximum there.", "The remaining notes are on the crystal's structure and ground state.", "r²SCAN puts the magnetic metals Cr, Fe and Co too low in energy beside many of their compounds, so one that has been made can seem unstable, most of all where that element is among its competing phases.", "r²SCAN can give a metal moments that are too large, or that the real one lacks, and can choose the wrong order."], "caution": "The crystal's structure or ground state is in some doubt; see the notes after the results.", "structure": {"cell": {"a": 17.073, "b": 6.779, "c": 6.755}, "sites": [["Sc", "4a", 0, 0, 0], ["Sc", "16g", 0.1132, 0.1916, 0.3113], ["Mg", "8d", 0.235, 0, 0], ["Fe", "8f", 0, 0.1116, 0.6102]], "relaxed_in": "r²SCAN", "starting_structure": "a calculated one from the Alexandria database"}, "values": {"mean_charges_e": {"Sc": 1.17, "Mg": -0.73, "Fe": -2.19}, "mean_basin_volumes_Å3": {"Sc": 15.4, "Mg": 31.6, "Fe": 27.6}}, "ground_state": {"method": "r²SCAN", "program": "our DFT code", "energy_above_hull_meV_per_atom": 107, "magnetic_order": "ferromagnetic", "kind_of_order_is_decided_in_this_method": false}, "notes_on_the_results": {"notes": ["The remaining notes are on the crystal's structure and ground state.", "The magnetic order is undecided, since the lowest states are too close to rank with confidence."]}, "run_times": {"this_property": ["Our DFT code, r²SCAN single point with Bader charges (18 atoms, 240 k-points, spin-polarised): 68 s on 16 vCPUs (Intel Xeon)."]}}